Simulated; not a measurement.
{"formula": "BeZnGe2As4", "space_group": "I-42m", "property": "second-order optical susceptibility", "method": {"name": "r²SCAN perturbation theory to third order, for the electrons at low frequency with the ions held", "program": "The DFT code, with our own scripts for the figures over directions", "known_error": "The error of these figures isn't known, since our tests against measurement counted no such run."}, "notes": ["The response has local fields but no excitons, and keeps r²SCAN's own gap, which is about 0.1 eV on its k-mesh, though a mesh can miss the band edges.", "A direction in square brackets is a lattice vector's."], "caution": "Some of these results are doubtful; see the notes after them.", "values": {"powder_d_pm_per_V": null, "largest_d_with_pump_and_harmonic_polarised_alike_pm_per_V": null}, "structure": {"cell": {"a": 5.536, "c": 10.987}, "sites": [["Be", "2a", 0, 0, 0], ["Zn", "2b", 0, 0, 0.5], ["Ge", "4d", 0, 0.5, 0.25], ["As", "8i", 0.2367, 0.2367, 0.1157]], "relaxed_in": "r²SCAN", "starting_structure": "a calculated one from the Alexandria database"}, "ground_state": {"method": "r²SCAN", "program": "dft", "energy_above_hull_meV_per_atom": 15, "magnetic_order": "none"}, "notes_on_the_results": {"notes": ["This run failed a check, so its figures are only in these notes, as calculated, and aren't given as values. In r²SCAN the gap is only 0.09 eV, under our limit of 0.3 eV, below which a response of third order may be far off. In r²SCAN the least direct gap is only 0.35 eV, under our limit of 0.7 eV, below which a response of third order depends strongly on the gap, and may not be converged.", "d = χ⁽²⁾/2 in pm/V, with x, y and z along a, b and c: d₁₄ = +270, and symmetry gives the rest.", "Kurtz and Perry's root mean square over orientations, as for a powder, is 228 pm/V. With the pump and its harmonic polarised alike, d reaches 311 pm/V, along [221].", "The electrons' refractive index at low frequency is 3.697 for light polarised across c and 3.684 along it. Miller's ratio, the powder's d over the cube of the mean susceptibility of 12.6, is 0.113 pm/V. The run bounds its own numerical error at 0.41 pm/V in an entry of d.", "The remaining notes are on the crystal's structure and ground state.", "In r²SCAN, a gap as narrow as this crystal's is often half the real one, or less."]}, "run_times": {"this_property": ["r²SCAN DFPT Raman tensors and χ⁽²⁾ with their ground state (8 atoms, 4×4×4 k-mesh, 8×8×8 k-mesh for the density and further k-points of its own for the field's response): 12 min on 16 vCPUs (AMD EPYC)."]}}